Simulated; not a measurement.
{"formula": "K2Cd(SeO3)2", "space_group": "R-3m", "property": "refractive index and optical absorption", "method": {"name": "r²SCAN by independent particles, moved to HSE06's gap, without excitons, local fields, phonons or spin–orbit coupling", "program": "dft", "known_error": "In our tests on 54 crystals with direct gaps over 1.2 eV, it missed the refractive index measured below the gap by 3% on average, while Abbe numbers were about a quarter too high, and absorption near the edge was often only half the measured."}, "notes": ["Local fields, which are strong in a molecule or a molecular ion, would lower the index most along its bonds, and can halve the birefringence.", "Coordinates of k are in the reciprocal axes of the conventional cell.", "The remaining notes are on the crystal's structure and ground state.", "The gap in r²SCAN is typically 20 to 30% too narrow, by our tests."], "structure": {"cell": {"a": 5.699, "c": 18.914}, "sites": [["K", "6c", 0, 0, 0.196], ["Cd", "3a", 0, 0, 0], ["Se", "6c", 0, 0, 0.3762], ["O", "18h", 0.1561, 0.8439, 0.5861]], "relaxed_in": "r²SCAN", "starting_structure": "a measured one from the Crystallography Open Database"}, "values": {"refractive_index_at_long_wavelengths": 1.77, "electronic_permittivity": 3.14, "refractive_index_at_589_nm": 1.8, "refractive_index_at_589_nm_by_polarisation": {"across c": 1.85, "along c": 1.7}, "birefringence_at_long_wavelengths": 0.143, "birefringence_at_589_nm": 0.155, "abbe_number": 40, "onset_of_direct_absorption_at_1_per_μm_eV": 5.68, "onset_above_band_gap_eV": 0.21, "onset_of_direct_absorption_at_10_per_μm_eV": 5.8, "direct_absorption_at_589_nm_per_μm": 0, "efficiency_of_an_ideal_solar_cell_0.5_μm_thick_by_direct_absorption_percent": 0.0}, "ground_state": {"method": "r²SCAN", "program": "dft", "energy_above_hull_meV_per_atom": 0, "magnetic_order": "none"}, "notes_on_the_results": {"notes": ["Every transition is moved up by 0.97 eV, which makes the least direct gap 5.68 eV, as in HSE06. The band gap in HSE06 is 5.47 eV, and without phonons nothing is absorbed between the two.", "The transition across r²SCAN's least direct gap, at a point near k = (0.33, 0.29, 0.27), is weak: its Kane energy 2|p|²/m is 0.40 eV, as a mean over polarisations (0.60 across c and 0.00 along c). The first transition at that point whose mean Kane energy is 1 eV or more lies 1.50 eV higher.", "Some polarisation reaches 1 per μm at 5.68 eV, and at 5.79 eV all of them do, a spread of 0.11 eV. By axis, it is first reached at 5.68 eV across c and 5.79 eV along c.", "Up to 13 eV, the mean ε₂, smoothed, has peaks of 3.5 at 6.7 eV, 3.7 at 8.6 eV, 3.3 at 10.6 eV and 3.3 at 11.7 eV.", "The onsets share the error of HSE06's gap. In our tests on crystals other than halides to which it gave 4 to 6 eV, HSE06 missed 14 measured band gaps by 0.4 eV on average, nearly always too narrow, and 28 edges of absorption by as much, either way."]}, "run_times": {"this_property": ["HSE06 single point with band energies (11 atoms, 36 k-points, bands at 4 k-points): 20 s on 16 vCPUs (AMD EPYC).", "r²SCAN single point with independent-particle optics, 2 runs (11 atoms, 108 k-points): 8 s (1 k-point for the optics, 23 empty bands) and 4.9 min (37 empty bands) on 4 vCPUs (AMD EPYC).", "Together these used 26 vCPU-minutes."]}}